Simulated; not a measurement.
{"material": "amorphous SiO₂/largely crystalline HfO₂ with an oxide layer of 75% Dy and 25% Rb", "family": "dipole layers between amorphous silica and largely crystalline hafnia", "design": {"dopant": "Rb", "codopant": "Dy", "share": 75}, "added_cations_1e14_per_cm2": {"Dy": 5.44, "Rb": 1.81}, "method": "Learned potentials made this structure. NEP89 quenched the two films, and PET-MAD relaxed them, and then, with every mass set to 25 u, melted the middle of the stack at 5000 K, held it at 3200 K for 4.5 ps, cooled it to 1400 K in 9 ps and then to 100 K, and relaxed it. r²SCAN in our DFT code at 500 eV (PAW, Γ point, dipole correction) then relaxed it for up to 12 steps, towards 0.12 eV/Å. Atoms tagged 0 stayed where the potentials put them, and those tagged 2 moved as one body. The undoped stacks' and crystalline oxides' values were calculated beforehand in our DFT code, with the same PAW files. A threshold shift is the vacuum step of a blank, which is the same stack with a layer of HfO₂, less this stack's. The learned potential is poor for open 4f shells, so it melted Y in place of Dy, and only the DFT relaxation tells the two apart. There Dy is trivalent, with its 4f electrons held in the core, so their levels are left out of the gap.", "check_against_measurements": "This method missed its check: for six elements, differences between mean shifts were 0.32 V off, where 0.25 was allowed and predicting no change gives 0.44. That supports a large change's direction, and not its size. The other quantities are unchecked. Measured with Dy alone, in other stacks: about −0.25 V from a 1 nm cap, of which an unknown share reached the interface (Van Elshocht et al., Journal of Vacuum Science and Technology B 27, 209, 2009). No measured shift was compared for Rb.", "limits": "There is no silicon channel, gate metal or fixed charge, and the layer was put at the interface by hand. The potentials have no explicit long-range electrostatics. PET-MAD's energies favour large dipoles more than r²SCAN's do, so it probably exaggerates differences between layers. The slab's free faces can set its gap. The melt's height is fixed by an assumed volume for each oxide, which the added thickness mostly repeats.", "note": "This is one small glass. Its step scatters from glass to glass by 0.6 to 1.2 V, depending on the layer, so only the mean of many is a prediction. A state's shares are as our DFT code divides it among the atoms, and another division would give other shares.", "caution": "Some of these results are doubtful; see the notes after them.", "zero_of_the_shifts": "The blank only adds HfO₂ to HfO₂, which should shift nothing, yet its vacuum step lies 0.26 ± 0.05 V from that of the stack with no layer, for an unknown cause. So the zero of these shifts is unsure by about that much, and those from the blank were mostly more negative than the measured ones.", "threshold_shift_of_all_cells_V": {"mean": -0.789, "standard_error": 0.092, "cells": 127, "mean_from_the_stack_with_no_layer": -0.521}, "r2SCAN": {"vacuum_step_hafnia_less_silica_eV": -1.652, "slab_gap_eV": 4.249, "highest_filled_state_shares": {"O": 0.95, "Si": 0.0, "Hf": 0.03, "Dy": 0.02, "Rb": 0.0}, "lowest_empty_state_shares": {"O": 0.48, "Si": 0.0, "Hf": 0.5, "Dy": 0.02, "Rb": 0.0}, "threshold_shift_V": -0.125, "largest_force_left_eV_per_angstrom": 0.097, "dopants": {"Dy": {"effective_coordination_number": 5.53, "oxygen_bond_angstrom": 2.255, "share_of_its_oxygens_on_Si": 0.33, "share_of_its_oxygens_on_Hf": 0.75}, "Rb": {"effective_coordination_number": 7.08, "oxygen_bond_angstrom": 3.008, "share_of_its_oxygens_on_Si": 0.47, "share_of_its_oxygens_on_Hf": 0.6}}, "Si_O_Si_bridges": 43, "oxygens_on_one_Si": 10, "O_O_bonds": 0}, "structure_from_the_learned_potentials": {"cell_angstrom": [10.5, 10.5, 30.0], "elements": "O O Si O Si Si Si O O O O Si O O O O O O O Si O Si O Si O Si Si O O Si O Si O O O O O Si O O Si O Si Si O O Si O O O O Si Si O O O Si O Si O O O O O O O O Si O Si Si O O O O O Hf O O Hf Hf Hf O O Hf O O O O O Hf O O Hf Hf Hf Hf O O O O O Hf O Hf O O O Hf O O O O O O O Hf Hf Hf Hf Hf O Hf Hf O O O O O O Hf O O Hf O O O Hf O O Hf O O O O Dy O O O Dy O O O Rb Rb Dy O Dy O O Dy Dy", "tags": "101011100100100101101010100100100100001110111010000001001110011101100010112121111111211222211212121111211221211222221111112121111111211112211111111111111111111111", "positions_angstrom": [[3.704, 1.25, 10.138], [4.858, 1.587, 7.825], [4.812, 6.637, 9.696], [4.294, 5.002, 6.903], [0.908, 3.234, 11.844], [4.763, 1.57, 11.327], [2.179, 5.012, 13.977], [9.667, 4.363, 6.307], [8.791, 8.791, 8.451], [9.34, 0.747, 14.826], [9.619, 6.216, 7.971], [8.195, 3.984, 6.928], [3.968, 5.502, 10.46], [8.882, 0.385, 5.356], [7.023, 5.058, 6.572], [10.379, 3.598, 10.599], [2.601, 3.229, 6.091], [4.114, 0.986, 12.657], [6.214, 0.913, 10.933], [2.325, 1.642, 6.192], [1.704, 6.593, 14.133], [7.65, 1.052, 6.202], [3.517, 4.923, 13.006], [9.894, 7.629, 8.707], [6.57, 6.507, 13.134], [5.708, 5.776, 7.16], [1.197, 8.036, 6.431], [0.916, 0.82, 16.336], [0.794, 8.129, 8.029], [0.125, 5.529, 6.877], [5.391, 7.595, 10.848], [8.999, 10.402, 8.456], [2.305, 1.253, 7.795], [2.579, 4.442, 15.423], [0.942, 1.291, 5.45], [7.701, 0.554, 7.754], [5.988, 5.991, 8.747], [3.509, 1.893, 8.702], [6.219, 8.995, 12.958], [7.942, 7.813, 11.322], [3.699, 4.303, 11.498], [0.524, 9.231, 5.579], [6.489, 7.722, 12.012], [8.012, 0.211, 14.09], [9.884, 6.741, 12.763], [8.339, 3.732, 8.525], [0.168, 7.22, 14.115], [3.242, 3.494, 8.712], [4.696, 9.592, 7.268], [5.389, 7.23, 6.498], [7.774, 2.646, 6.149], [4.857, 0.524, 6.567], [4.173, 8.086, 7.176], [8.526, 5.327, 10.788], [3.883, 7.493, 8.669], [3.593, 0.827, 5.583], [8.826, 3.854, 10.141], [6.658, 6.375, 16.315], [9.148, 6.739, 11.332], [1.544, 5.079, 7.537], [6.196, 0.616, 5.668], [8.011, 2.719, 10.98], [4.921, 3.214, 11.486], [10.197, 7.33, 10.255], [0.556, 6.672, 5.81], [8.85, 0.429, 9.99], [2.35, 3.509, 11.163], [10.387, 0.167, 5.936], [2.803, 8.039, 6.315], [2.924, 4.26, 7.306], [7.828, 1.103, 11.074], [10.269, 0.291, 7.546], [5.027, 2.764, 21.235], [8.8, 0.424, 17.914], [6.072, 4.524, 22.82], [4.951, 9.996, 16.954], [1.798, 6.27, 23.797], [5.282, 4.694, 18.607], [3.386, 0.755, 19.993], [1.587, 6.154, 20.034], [6.573, 7.601, 14.798], [2.783, 1.064, 17.04], [6.044, 0.811, 18.974], [8.446, 7.922, 21.842], [9.483, 1.022, 23.575], [5.036, 9.704, 21.241], [8.511, 1.203, 21.809], [6.071, 1.023, 22.828], [8.269, 2.771, 23.922], [3.127, 8.022, 23.758], [6.96, 6.276, 22.202], [0.95, 8.136, 16.947], [10.179, 6.8, 19.665], [1.798, 9.767, 23.801], [4.028, 7.958, 21.943], [6.961, 2.773, 22.202], [1.389, 2.869, 20.056], [8.267, 6.266, 23.917], [7.075, 2.698, 17.201], [0.756, 1.01, 20.581], [2.939, 4.509, 20.008], [2.769, 7.994, 20.138], [9.484, 4.522, 23.562], [4.312, 2.424, 17.259], [8.528, 8.072, 19.694], [3.123, 1.02, 23.748], [0.046, 2.764, 22.859], [1.431, 5.674, 18.077], [6.961, 9.774, 22.205], [8.441, 4.613, 21.874], [4.999, 6.267, 21.336], [8.266, 9.768, 23.928], [0.045, 6.269, 22.861], [0.045, 9.768, 22.87], [6.07, 8.024, 22.829], [0.758, 4.517, 24.635], [4.035, 4.51, 21.873], [4.066, 1.044, 21.917], [4.814, 9.825, 18.985], [8.982, 4.518, 19.836], [5.928, 2.831, 18.714], [7.386, 3.13, 20.149], [9.483, 8.022, 23.571], [10.184, 6.553, 17.356], [3.125, 4.524, 23.747], [4.114, 6.787, 17.587], [0.433, 4.567, 20.632], [2.57, 6.243, 21.956], [7.798, 9.856, 20.369], [7.47, 6.241, 20.017], [6.005, 6.48, 18.166], [2.583, 9.768, 21.958], [0.757, 1.022, 24.644], [9.288, 0.769, 19.847], [9.843, 6.557, 15.352], [8.752, 7.992, 17.691], [2.725, 9.836, 18.154], [1.797, 2.769, 23.795], [0.756, 8.016, 24.642], [0.322, 8.841, 14.246], [1.765, 9.824, 20.021], [1.904, 2.632, 18.155], [10.302, 9.437, 19.621], [2.582, 2.725, 21.906], [2.97, 0.044, 15.206], [4.854, 10.251, 14.163], [0.947, 4.248, 13.18], [6.149, 8.309, 19.015], [7.817, 9.294, 15.043], [0.999, 0.457, 14.082], [9.866, 2.702, 19.388], [4.712, 8.112, 14.932], [6.663, 1.003, 14.593], [5.868, 3.851, 14.501], [9.872, 3.099, 16.359], [6.927, 0.612, 16.864], [8.244, 0.418, 12.5], [3.235, 4.488, 17.559], [0.729, 1.767, 12.436], [8.956, 5.07, 17.95], [9.924, 9.632, 16.513], [3.07, 8.272, 16.41]]}, "structure_after_r2SCAN": {"cell_angstrom": [10.5, 10.5, 30.0], "elements": "O O Si O Si Si Si O O O O Si O O O O O O O Si O Si O Si O Si Si O O Si O Si O O O O O Si O O Si O Si Si O O Si O O O O Si Si O O O Si O Si O O O O O O O O Si O Si Si O O O O O Hf O O Hf Hf Hf O O Hf O O O O O Hf O O Hf Hf Hf Hf O O O O O Hf O Hf O O O Hf O O O O O O O Hf Hf Hf Hf Hf O Hf Hf O O O O O O Hf O O Hf O O O Hf O O Hf O O O O Dy O O O Dy O O O Rb Rb Dy O Dy O O Dy Dy", "tags": "101011100100100101101010100100100100001110111010000001001110011101100010112121111111211222211212121111211221211222221111112121111111211112211111111111111111111111", "positions_angstrom": [[3.671, 1.26, 10.141], [4.858, 1.587, 7.825], [4.806, 6.636, 9.688], [4.294, 5.002, 6.903], [0.83, 3.272, 11.786], [4.729, 1.616, 11.323], [2.041, 5.026, 13.92], [9.667, 4.363, 6.307], [8.791, 8.791, 8.451], [9.096, 0.687, 14.76], [9.619, 6.216, 7.971], [8.195, 3.984, 6.928], [3.935, 5.52, 10.442], [8.882, 0.385, 5.356], [7.023, 5.058, 6.572], [10.348, 3.666, 10.527], [2.601, 3.229, 6.091], [4.085, 1.041, 12.65], [6.172, 0.982, 10.876], [2.325, 1.642, 6.192], [1.548, 6.601, 14.215], [7.65, 1.052, 6.202], [3.39, 5.008, 12.967], [9.894, 7.629, 8.707], [6.469, 6.528, 13.096], [5.708, 5.776, 7.16], [1.197, 8.036, 6.431], [0.655, 0.79, 16.198], [0.794, 8.129, 8.029], [0.125, 5.529, 6.877], [5.368, 7.626, 10.817], [8.999, 10.402, 8.456], [2.305, 1.253, 7.795], [2.392, 4.36, 15.325], [0.942, 1.291, 5.45], [7.701, 0.554, 7.754], [5.988, 5.991, 8.747], [3.509, 1.893, 8.702], [6.127, 9.033, 12.946], [7.905, 7.849, 11.342], [3.627, 4.337, 11.482], [0.524, 9.231, 5.579], [6.436, 7.764, 12.0], [7.771, 0.147, 14.009], [9.827, 6.654, 12.698], [8.339, 3.732, 8.525], [-0.026, 7.158, 14.089], [3.242, 3.494, 8.712], [4.696, 9.592, 7.268], [5.389, 7.23, 6.498], [7.774, 2.646, 6.149], [4.857, 0.524, 6.567], [4.173, 8.086, 7.176], [8.43, 5.346, 10.74], [3.883, 7.493, 8.669], [3.593, 0.827, 5.583], [8.783, 3.874, 10.125], [6.331, 6.27, 16.242], [9.073, 6.737, 11.292], [1.544, 5.079, 7.537], [6.196, 0.616, 5.668], [8.01, 2.73, 10.987], [4.862, 3.264, 11.489], [10.16, 7.334, 10.256], [0.556, 6.672, 5.81], [8.841, 0.446, 9.981], [2.297, 3.513, 11.149], [10.387, 0.167, 5.936], [2.803, 8.039, 6.315], [2.924, 4.26, 7.306], [7.787, 1.119, 11.038], [10.269, 0.291, 7.546], [4.638, 2.732, 21.066], [8.516, 0.401, 17.801], [5.678, 4.498, 22.648], [4.622, 10.111, 16.757], [1.403, 6.244, 23.625], [4.906, 4.665, 18.504], [3.041, 0.699, 19.806], [1.194, 6.11, 19.894], [6.372, 7.559, 14.784], [2.517, 1.012, 16.875], [5.731, 0.802, 18.829], [8.051, 7.889, 21.673], [9.088, 0.995, 23.403], [4.666, 9.664, 21.049], [8.122, 1.187, 21.645], [5.676, 0.997, 22.656], [7.874, 2.745, 23.75], [2.733, 7.996, 23.587], [6.566, 6.25, 22.03], [0.615, 8.064, 16.875], [9.776, 6.736, 19.53], [1.403, 9.741, 23.629], [3.631, 7.932, 21.775], [6.567, 2.746, 22.031], [1.018, 2.832, 19.896], [7.872, 6.24, 23.746], [6.767, 2.697, 17.063], [0.419, 0.959, 20.416], [2.558, 4.481, 19.865], [2.362, 7.943, 19.987], [9.09, 4.496, 23.39], [3.997, 2.416, 17.138], [8.151, 8.053, 19.522], [2.729, 0.993, 23.576], [-0.348, 2.737, 22.687], [1.051, 5.584, 17.953], [6.566, 9.747, 22.034], [8.047, 4.604, 21.71], [4.608, 6.246, 21.155], [7.872, 9.741, 23.756], [-0.349, 6.243, 22.69], [-0.35, 9.741, 22.698], [5.676, 7.997, 22.657], [0.363, 4.49, 24.463], [3.649, 4.483, 21.707], [3.677, 1.012, 21.749], [4.49, 9.828, 18.793], [8.626, 4.486, 19.689], [5.582, 2.811, 18.546], [7.013, 3.118, 20.005], [9.088, 7.996, 23.399], [9.826, 6.498, 17.252], [2.731, 4.497, 23.575], [3.735, 6.771, 17.442], [0.061, 4.526, 20.509], [2.188, 6.213, 21.799], [7.437, 9.83, 20.22], [7.065, 6.227, 19.846], [5.608, 6.448, 18.052], [2.202, 9.742, 21.785], [0.363, 0.996, 24.472], [8.956, 0.734, 19.728], [9.567, 6.459, 15.241], [8.41, 7.958, 17.531], [2.413, 9.771, 17.957], [1.402, 2.742, 23.623], [0.362, 7.99, 24.47], [0.065, 8.776, 14.214], [1.42, 9.771, 19.822], [1.59, 2.57, 18.022], [9.949, 9.377, 19.472], [2.2, 2.684, 21.74], [2.647, -0.076, 15.034], [4.634, 10.215, 14.16], [0.824, 4.317, 13.084], [5.83, 8.33, 18.777], [7.572, 9.279, 15.052], [0.7, 0.398, 13.963], [9.506, 2.666, 19.264], [4.515, 8.065, 14.857], [6.452, 0.984, 14.494], [5.709, 3.828, 14.465], [9.596, 3.067, 16.197], [6.667, 0.614, 16.746], [8.144, 0.373, 12.446], [2.889, 4.438, 17.464], [0.59, 1.819, 12.384], [8.601, 5.004, 17.802], [9.636, 9.602, 16.422], [2.686, 8.188, 16.185]]}, "notes_on_the_results": {"known_limit": "Where our DFT code holds a lanthanide's 4f shell in the core, it uses pslibrary's PAW files with an added f projector. That projector was set by agreement with VASP, so a repeat in VASP isn't wholly independent. "}, "run_times": ["melt and quench of 2 cells with the learned potential PET-MAD, 64 runs (162 atoms): 2,013 to 7,165 s each on 4 vCPUs (AMD EPYC, Intel Xeon).", "r²SCAN relaxation in our DFT code, 127 runs (162 atoms): 134 to 1,082 s each on 16 vCPUs (AMD EPYC, Intel Xeon).", "HSE06 single point in our DFT code, 4 runs (162 atoms): 441 to 840 s each on 16 vCPUs (AMD EPYC, Intel Xeon)."]}